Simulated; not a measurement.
{"formula": "BaAl4O7", "space_group": "Pmn2_1", "property": "point defect", "of": {"defect": "La on Ba's site"}, "method": {"name": "r²SCAN supercell at one k-point, searched from several starting structures in PBEsol, corrected for its size, and set against HSE06's band edges", "program": "VASP 6.6.1, with our DFT code for the band edges and the permittivity, and pydefect 0.10.1 for the correction"}, "notes": ["Charges from +1 to −3 were calculated, in a supercell of 96 atoms whose images lie 10.3 Å apart. There, at one mean-value k-point, away from Γ, VASP relaxed 23 defect structures with PBEsol, and then, with r²SCAN, the best at each charge that the defect held. A relaxation stops, often at its first step in the second functional, once it is predicted to gain under 4 meV more in the first or 8 meV in the second, and that gain is counted. One that runs out of steps may have up to 50 meV left. The size correction (after Kumagai and Oba) uses a static permittivity of 9.0 to 12.8 by axis.", "Only the nearest neighbours are listed, so longer bonds may be left out.", "The remaining notes are on the crystal's structure and ground state.", "The gap in r²SCAN is typically 20 to 30% too narrow, by our tests."], "caution": "Some of these results are doubtful; see the notes after them.", "values": {"stable_charges": null, "transition_levels": null}, "structure": {"cell": {"a": 12.823, "b": 5.151, "c": 4.902}, "sites": [["Ba", "2a", 0, 0.1774, 0], ["Al", "4b", 0.1188, 0.6794, 0.4802], ["Al", "4b", 0.2495, 0.1781, 0.4708], ["O", "2a", 0, 0.7966, 0.3668], ["O", "4b", 0.1324, 0.735, 0.8288], ["O", "4b", 0.1365, 0.3515, 0.4076], ["O", "4b", 0.2232, 0.8641, 0.3259]], "relaxed_in": "r²SCAN", "starting_structure": "a calculated one from the Alexandria database"}, "ground_state": {"method": "r²SCAN", "program": "our DFT code", "energy_above_hull_meV_per_atom": 38, "magnetic_order": "none"}, "notes_on_the_results": {"notes": ["The band edges are HSE06's, by our DFT code, 6.1 eV apart. Aligned by the mean electrostatic potential, HSE06's valence-band top lies 0.82 eV below r²SCAN's, and its conduction-band bottom 0.17 eV above r²SCAN's, whose gap is 5.07 eV with the supercell's settings. Unless it is said below, a deep level stays put while those edges move, so its depth changes by that edge's shift.", "The defect's levels aren't settled, since at a charge of −3 a run didn't finish or didn't settle.", "The study goes on without counting those runs of the defect, so none of the numbers below is settled. As the Fermi level rises through the gap, the defect's charge goes from +1 to 0. (+1/0) lies 3.70 eV above the valence-band top and 2.36 eV below the conduction-band bottom: its electron traps itself on a single La (one with 7 O neighbours). That comes from the closed shell's own orbital, counted from the band edge, which avoids the self-interaction that spreads such a carrier. This level moves with that edge, so HSE06's shift is no part of its depth.", "At a charge of +1, it has 5 O at 2.31 to 2.57 Å, where Ba had 5 O at 2.66 to 2.96 Å, and lies 0.4 Å off the site. At a charge of 0 the defect has the trapped electron. 100% of its orbital is on one La. The La's 7 bonds to O, of 2.31 to 3.41 Å, lengthen by between 0.18 and 0.32 Å. The La moves 0.32 Å relative to those neighbours.", "Formation energy, not settled: −0.50 eV with the Fermi level in mid-gap (−3.53 eV at the valence-band top and 0.17 eV at the conduction-band bottom), under the conditions of growth that favour the defect most, with chemical potentials, counted from the elements at 0 K, of −1.59 eV for La and −1.24 eV for Ba, in equilibrium with solid Ba₂Al₆O₁₁ (structure by analogy), solid Ba₇Al₆₄O₁₀₃ from the Materials Project, solid LaAl₃ from the Materials Project and solid LaAlO₃ from the Materials Project. Where the energy is below zero, the defect would form until it had moved the Fermi level. These energies put the crystal 38 meV per atom above its competing phases of other formulas, so it is taken as level with them, which narrows the chemical potentials' range or fixes them.", "At a charge of 0 the defect can capture a hole from the valence-band top, which frees 3.70 eV. Its luminescence isn't settled, since its levels aren't, so these numbers are only for information. The atoms then move, by 5.4 amu^½ Å in mass-weighted distance, and give 1.29 eV to phonons, so the emission peaks at 2.40 eV. Of that relaxation, 0.42 eV is the correction for the cell's size, mostly for the ions' polarisation beyond it. The motion and its forces are only those within the cell. By the forces that set off that motion, the phonons' mean energy is 52 meV, and so the Huang–Rhys factor is 25. That makes the band 0.61 eV wide at half its height in the cold, and 0.70 eV at 300 K. The two states' parabolas cross 1.1 eV up, which is the classical barrier to capture without light. Any error in HSE06's gap passes into these energies.", "At a charge of −3 at least one starting structure didn't settle, or rearranged the whole cell, and is left out. Where La has a partly filled d or f shell, its levels are less sure, since r²SCAN misplaces such a shell.", "The remaining notes are on the crystal's structure and ground state.", "Another structure of this formula, one built by analogy with a form of SrAl₄O₇, in space group C2/c, lies 21 meV per atom below the crystal."], "on_the_method": {"known_error": "Twenty donors' levels were 0.15 eV from measured ones on average, but the seven deeper than 0.1 eV were 0.4 off and the worst 1.4; formation energies were 0.5 eV off for Schottky and Frenkel pairs, nearly all in halides, and a like calculation of neutral oxygen vacancies was 0.8 eV off."}}, "run_times": {"this_property": ["Our DFT code, r²SCAN single point (24 atoms, 32 k-points): 23 s on 4 vCPUs (AMD EPYC).", "Our DFT code, HSE06 single point (24 atoms, 18 k-points): 61 s on 16 vCPUs (AMD EPYC).", "Our DFT code, r²SCAN single point with band energies (24 atoms, 64 k-points, bands at 4 k-points): 34 s on 4 vCPUs (AMD EPYC).", "Our DFT code, r²SCAN DFPT Γ-point phonons, permittivity and Born charges with their ground state (24 atoms, 32 k-points, further k-points of its own for the field's response): 64 s on 16 vCPUs (AMD EPYC).", "pydefect, finite-size charge corrections, 29 runs: 2 to 7 s each on 4 vCPUs, summing to 82 s.", "Its runs, timed or not, include those on the perfect crystal, and any on an element, but not those behind its hull of competing phases."]}}